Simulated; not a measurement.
{"formula": "SiO2", "space_group": "P3_221", "property": "surface energy and band edges", "of": {"face": "(0 0 0 1)", "termination": "O, with Si at 0.64 Å beneath it as cut"}, "method": {"name": "r²SCAN on a slab, with HSE06 for the band edges that are marked so", "program": "dft", "known_error": "In our tests on ten faces, ionisation energies were on average 0.4 eV off in HSE06 and 0.8 in r²SCAN, and up to 1.1 and 1.7 too low (MgO), and seven faces' affinities 0.3 and 0.4 eV off on average, and up to 0.9 and 1.2; the surface energy is untested."}, "notes": ["The band edges are the crystal's own, and leave out the face's states in the gap.", "The cut breaks 9.5 Si–O (1.62 Å) bonds per nm², for the two new faces together.", "The slab is bare and stoichiometric. A learned potential (PET-OMat) chose its cut and starting positions, from which r²SCAN relaxed it, with its middle held. A reconstruction may have been missed.", "The remaining notes are on the crystal's structure and ground state.", "The gap in r²SCAN is typically 20 to 30% too narrow, by our tests."], "caution": "Some of these results are doubtful; see the notes after them.", "structure": {"cell": {"a": 4.922, "c": 5.417}, "sites": [["Si", "3a", 0.4692, 0, "2/3"], ["O", "6c", 0.1446, 0.7313, 0.5485]], "relaxed_in": "r²SCAN", "starting_structure": "a measured one from the Crystallography Open Database", "slab": {"atoms": 36, "thickness_A": 21.7, "surface_cell": {"a": 4.92, "b": 4.92, "gamma": 120.0}}}, "values": {"surface_energy_J_per_m2": 2.57, "ionisation_energy_eV": 10.48, "electron_affinity_eV": 3.88, "ionisation_energy_hse06_eV": 11.39, "electron_affinity_hse06_eV": 3.6, "gap_at_face_eV": 4.58, "filled_surface_states_above_valence_top_eV": 1.78, "empty_surface_states_below_conduction_bottom_eV": 0.23, "tensile_surface_stress_averaged_over_directions_N_per_m": 0.3, "outer_atoms_move_out_from_slab_middle_A": {"O": -0.15}}, "measured": ["Measured on SiO2 (amorphous): electron affinity 0.9 eV (298 K).", "Measured on SiO2 (phase not stated): electron affinity 0.9 eV.", "Measured on SiO2 (amorphous): ionisation energy 9.4 eV.", "Measured on SiO2 (quartz, P3121): mean surface energy 0.78 J/m² (powder)."], "ground_state": {"method": "r²SCAN", "program": "dft", "energy_above_hull_meV_per_atom": 0, "magnetic_order": "none"}, "notes_on_the_results": {"notes": ["Those states suggest that broken Si–O bonds are left dangling, and a face that rebonds can have a far lower energy and other band edges.", "The gap is wider than any in our tests, so the band edges may be off by more than in those."]}, "run_times": {"this_property": ["The learned potential PET-OMat, first guess at the structure, which DFT may not use (9 atoms): 11 s on 4 vCPUs (Intel Xeon).", "The learned potential PET-OMat, screening and relaxations of candidate slabs, 3 runs (at most 128 atoms): from 1.9 min (1 face) to 16 min (15 faces) on 16 vCPUs (AMD EPYC), summing to 20 min.", "r²SCAN relaxation in a fixed cell, 6 runs (cell with vacuum): from 31 s (27 atoms, 16 k-points, 8 steps) to 2.2 min (54 atoms, 16 k-points, 6 steps) on 16 vCPUs (AMD EPYC), summing to 6.7 min.", "r²SCAN single point, 4 runs (cell with vacuum): from 10 s (36 atoms, 15 k-points) to 19 s (54 atoms, 15 k-points) on 16 vCPUs (AMD EPYC), summing to 54 s.", "r²SCAN single point, 8 runs: from 3 s (9 atoms, 5×5×5 k-mesh) to 27 s (27 atoms, 20 k-points, cell with vacuum) on 4 vCPUs (AMD EPYC), summing to 2.1 min.", "r²SCAN single point with band energies, 3 runs (cell with vacuum): from 38 s (36 atoms, 25 k-points, bands at 24 k-points) to 71 s (54 atoms, 15 k-points, bands at 26 k-points) on 16 vCPUs (AMD EPYC), summing to 2.6 min.", "r²SCAN single point with band energies, 2 runs (9 atoms, bands at 1 k-point): 3 s (4×4×4 k-mesh) and 3 s (72 k-points) on 4 vCPUs (AMD EPYC).", "HSE06 single point with band energies (9 atoms, 4×4×4 k-mesh, bands at 3 k-points): 9 s on 16 vCPUs (AMD EPYC).", "HSE06 single point, 3 runs (9 k-points, cell with vacuum): from 50 s (27 atoms) to 2.6 min (36 atoms) on 16 vCPUs, summing to 5.7 min.", "Together these used 9.8 vCPU-hours.", "These runs were for 3 cuts of its faces together."]}}